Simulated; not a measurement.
{"series": "Ions by the loss of O from AsOFₙ, in the gas", "what_changes": "the number of F ligands, n", "about": "These values are gathered from the members' own records, and the series may have further members that aren't given here. A pair of members is compared in the methods that have both. The methods disagree on it if two put it in opposite orders, each by more than any stated margin, and it's otherwise too close to tell if one is within that margin. Signs are counted likewise. A percentage is null where the mean size is within the margin. Agreement between methods doesn't show that they're right.", "quantities": [{"quantity": "the threshold at 0 K of dissociative attachment, with the electron on what is lost, in eV", "methods_and_checks": ["A threshold is the least energy that an electron has to bring for the parts at rest, with no barrier or resonance calculated, and a negative one means that the step gives out energy. Single points in PySCF, in a triple-zeta basis with diffuse functions (quadruple zeta for CCSD(T)), on ωB97X-D3(BJ) structures, with a shared spin–orbit shift and, unless the value is vertical, zero-point energy. A member may never have been made. Each ion has the lowest form that any start reached. Other isomers weren't searched for, and may lie lower. Thresholds of attachment aren't checked against measurements."], "members": [{"member": "e⁻ + AsO → As + O⁻", "ωB97M-V": 3.39, "PBE0-D3(BJ)": 3.36, "r²SCAN-D4": 3.47, "B2GP-PLYP-D3(BJ)": 3.54, "CCSD(T)": 3.44}, {"member": "e⁻ + AsOF → AsF + O⁻", "ωB97M-V": 4.0, "PBE0-D3(BJ)": 3.94, "r²SCAN-D4": 4.04, "B2GP-PLYP-D3(BJ)": 4.14, "CCSD(T)": 4.18}, {"member": "e⁻ + AsOF2 → AsF2 + O⁻", "ωB97M-V": 1.85, "PBE0-D3(BJ)": 1.99, "r²SCAN-D4": 2.12, "B2GP-PLYP-D3(BJ)": 1.8, "CCSD(T)": 2.0}, {"member": "e⁻ + AsOF3 → AsF3 + O⁻", "note": "ωB97M-V is 0.43 eV from CCSD(T) for this value, so the main value is unsure.", "ωB97M-V": 1.14, "PBE0-D3(BJ)": 1.3, "r²SCAN-D4": 1.37, "B2GP-PLYP-D3(BJ)": 1.36, "CCSD(T)": 1.57}], "agreement": {"margin": 0.05, "all methods": {"on_each_member's_sign": {"agree": 4, "disagree": 0}, "on_each_pair's_order": {"agree": 6, "disagree": 0}}, "PBE0-D3(BJ) against ωB97M-V": {"on_each_member's_sign": {"agree": 4, "disagree": 0}, "on_each_pair's_order": {"agree": 6, "disagree": 0}, "mean_difference": 0.0525, "mean_absolute_difference_as_percent_of_the_mean_size": 3.8, "mean_absolute_difference_in_changes_between_members_as_percent_of_their_mean_size": 8.2}, "r²SCAN-D4 against ωB97M-V": {"on_each_member's_sign": {"agree": 4, "disagree": 0}, "on_each_pair's_order": {"agree": 6, "disagree": 0}, "mean_difference": 0.155, "mean_absolute_difference_as_percent_of_the_mean_size": 6.0, "mean_absolute_difference_in_changes_between_members_as_percent_of_their_mean_size": 8.3}, "B2GP-PLYP-D3(BJ) against ωB97M-V": {"on_each_member's_sign": {"agree": 4, "disagree": 0}, "on_each_pair's_order": {"agree": 6, "disagree": 0}, "mean_difference": 0.115, "mean_absolute_difference_as_percent_of_the_mean_size": 5.4, "mean_absolute_difference_in_changes_between_members_as_percent_of_their_mean_size": 8.1}, "CCSD(T) against ωB97M-V": {"on_each_member's_sign": {"agree": 4, "disagree": 0}, "on_each_pair's_order": {"agree": 6, "disagree": 0}, "mean_difference": 0.202, "mean_absolute_difference_as_percent_of_the_mean_size": 7.8, "mean_absolute_difference_in_changes_between_members_as_percent_of_their_mean_size": 11.6}}}, {"quantity": "the threshold at 0 K of dissociative ionisation, in eV", "methods_and_checks": ["A threshold is the least energy that an electron has to bring for the parts at rest, with no barrier or resonance calculated, and a negative one means that the step gives out energy. Single points in PySCF, in a triple-zeta basis with diffuse functions (quadruple zeta for CCSD(T)), on ωB97X-D3(BJ) structures, with a shared spin–orbit shift and, unless the value is vertical, zero-point energy. A member may never have been made. Each ion has the lowest form that any start reached. Other isomers weren't searched for, and may lie lower. The check that follows covers only the members that are marked as within it. On 16 measured thresholds of dissociative ionisation (of halomethanes, three hydrides and three carbonyls), ωB97M-V is off by a mean of 0.25 eV (2.1%), which passes the limit of 3% that was set beforehand, as do its trends."], "members": [{"member": "e⁻ + AsO → As⁺ + O + 2 e⁻", "note": "One determinant may give only part of the spin–orbit lowering of the free As⁺, so thresholds that produce it may be too high.", "ωB97M-V": 14.47, "PBE0-D3(BJ)": 14.55, "r²SCAN-D4": 14.93, "B2GP-PLYP-D3(BJ)": 14.59, "CCSD(T)": 14.63}, {"member": "e⁻ + AsOF → AsF⁺ + O + 2 e⁻", "ωB97M-V": 14.7, "PBE0-D3(BJ)": 14.71, "r²SCAN-D4": 15.0, "B2GP-PLYP-D3(BJ)": 14.81, "CCSD(T)": 14.9}, {"member": "e⁻ + AsOF2 → AsF2⁺ + O + 2 e⁻", "ωB97M-V": 12.34, "PBE0-D3(BJ)": 12.51, "r²SCAN-D4": 12.76, "B2GP-PLYP-D3(BJ)": 12.23, "CCSD(T)": 12.42}, {"member": "e⁻ + AsOF3 → AsF3⁺ + O + 2 e⁻", "ωB97M-V": 14.93, "PBE0-D3(BJ)": 14.88, "r²SCAN-D4": 14.98, "B2GP-PLYP-D3(BJ)": 15.04, "CCSD(T)": 15.25}], "agreement": {"margin": 0.05, "all methods": {"on_each_member's_sign": {"agree": 4, "disagree": 0}, "on_each_pair's_order": {"agree": 4, "disagree": 0, "too_close_to_tell": 2}}, "PBE0-D3(BJ) against ωB97M-V": {"on_each_member's_sign": {"agree": 4, "disagree": 0}, "on_each_pair's_order": {"agree": 6, "disagree": 0}, "mean_difference": 0.0525, "mean_absolute_difference_as_percent_of_the_mean_size": 0.5, "mean_absolute_difference_in_changes_between_members_as_percent_of_their_mean_size": 9.1}, "r²SCAN-D4 against ωB97M-V": {"on_each_member's_sign": {"agree": 4, "disagree": 0}, "on_each_pair's_order": {"agree": 4, "disagree": 0, "too_close_to_tell": 2}, "mean_difference": 0.308, "mean_absolute_difference_as_percent_of_the_mean_size": 2.2, "mean_absolute_difference_in_changes_between_members_as_percent_of_their_mean_size": 16.9}, "B2GP-PLYP-D3(BJ) against ωB97M-V": {"on_each_member's_sign": {"agree": 4, "disagree": 0}, "on_each_pair's_order": {"agree": 6, "disagree": 0}, "mean_difference": 0.0575, "mean_absolute_difference_as_percent_of_the_mean_size": 0.8, "mean_absolute_difference_in_changes_between_members_as_percent_of_their_mean_size": 8.6}, "CCSD(T) against ωB97M-V": {"on_each_member's_sign": {"agree": 4, "disagree": 0}, "on_each_pair's_order": {"agree": 6, "disagree": 0}, "mean_difference": 0.19, "mean_absolute_difference_as_percent_of_the_mean_size": 1.3, "mean_absolute_difference_in_changes_between_members_as_percent_of_their_mean_size": 9.5}}}, {"quantity": "the threshold at 0 K of dissociative attachment, with the electron on what remains, in eV", "methods_and_checks": ["A threshold is the least energy that an electron has to bring for the parts at rest, with no barrier or resonance calculated, and a negative one means that the step gives out energy. Single points in PySCF, in a triple-zeta basis with diffuse functions (quadruple zeta for CCSD(T)), on ωB97X-D3(BJ) structures, with a shared spin–orbit shift and, unless the value is vertical, zero-point energy. A member may never have been made. Each ion has the lowest form that any start reached. Other isomers weren't searched for, and may lie lower. Thresholds of attachment aren't checked against measurements."], "members": [{"member": "e⁻ + AsO → As⁻ + O", "ωB97M-V": 4.06, "PBE0-D3(BJ)": 3.94, "r²SCAN-D4": 4.11, "B2GP-PLYP-D3(BJ)": 4.2, "CCSD(T)": 4.12}, {"member": "e⁻ + AsOF → AsF⁻ + O", "ωB97M-V": 4.44, "PBE0-D3(BJ)": 4.33, "r²SCAN-D4": 4.55, "B2GP-PLYP-D3(BJ)": 4.57, "CCSD(T)": 4.59}, {"member": "e⁻ + AsOF2 → AsF2⁻ + O", "ωB97M-V": 2.17, "PBE0-D3(BJ)": 2.29, "r²SCAN-D4": 2.59, "B2GP-PLYP-D3(BJ)": 2.1, "CCSD(T)": 2.25}, {"member": "e⁻ + AsOF3 → AsF3⁻ + O", "note": "ωB97M-V is 0.49 eV from CCSD(T) for this value, so the main value is unsure.", "ωB97M-V": 1.96, "PBE0-D3(BJ)": 1.96, "r²SCAN-D4": 2.15, "B2GP-PLYP-D3(BJ)": 2.1, "CCSD(T)": 2.45}], "agreement": {"margin": 0.05, "all methods": {"on_each_member's_sign": {"agree": 4, "disagree": 0}, "on_each_pair's_order": {"agree": 5, "disagree": 1}}, "PBE0-D3(BJ) against ωB97M-V": {"on_each_member's_sign": {"agree": 4, "disagree": 0}, "on_each_pair's_order": {"agree": 6, "disagree": 0}, "mean_difference": -0.0275, "mean_absolute_difference_as_percent_of_the_mean_size": 2.8, "mean_absolute_difference_in_changes_between_members_as_percent_of_their_mean_size": 8.9}, "r²SCAN-D4 against ωB97M-V": {"on_each_member's_sign": {"agree": 4, "disagree": 0}, "on_each_pair's_order": {"agree": 6, "disagree": 0}, "mean_difference": 0.193, "mean_absolute_difference_as_percent_of_the_mean_size": 6.1, "mean_absolute_difference_in_changes_between_members_as_percent_of_their_mean_size": 12.8}, "B2GP-PLYP-D3(BJ) against ωB97M-V": {"on_each_member's_sign": {"agree": 4, "disagree": 0}, "on_each_pair's_order": {"agree": 5, "disagree": 0, "too_close_to_tell": 1}, "mean_difference": 0.085, "mean_absolute_difference_as_percent_of_the_mean_size": 3.8, "mean_absolute_difference_in_changes_between_members_as_percent_of_their_mean_size": 6.9}, "CCSD(T) against ωB97M-V": {"on_each_member's_sign": {"agree": 4, "disagree": 0}, "on_each_pair's_order": {"agree": 5, "disagree": 1}, "mean_difference": 0.195, "mean_absolute_difference_as_percent_of_the_mean_size": 6.2, "mean_absolute_difference_in_changes_between_members_as_percent_of_their_mean_size": 14.6}}}]}